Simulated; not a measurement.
{"formula": "Nb3Fe3N", "space_group": "Fd-3m", "property": "shifts of the vibrations at Γ with pressure", "method": {"name": "harmonic modes at Γ, from force constants by displacements in r²SCAN, in cells with 2% less and more volume, with the shape and atoms relaxed, in the same magnetic order", "program": "The DFT code, with our own scripts for the modes and their slopes", "known_error": "In our only test on a metal, Sb, the slope was nearly twice the measured one, while in 14 insulators without moments, half of 62 measured slopes, all under 10 cm⁻¹ per GPa, were met within 0.4."}, "notes": ["A Grüneisen parameter is −d ln ν/d ln V, and a slope is that times the frequency over the bulk modulus, both at zero pressure and 0 K.", "In our tests, two codes' Grüneisen parameters differed by up to 0.15 for lines above 170 cm⁻¹, and mostly by up to 0.4 for those from 90 to 150, and none under 90 was compared. For a line near 90 cm⁻¹ that pressure softens fast, they were −5.9 and −4.4.", "In our tests on 20 non-magnetic metals in r²SCAN, 1.5 times the k-points along each axis changed the highest line's Grüneisen parameter by 3% or less in 18, and by 10 and 14% in the other two.", "The k-points can move a metal's low modes far: in our tests a denser mesh raised one by half in one metal, and made a large imaginary one real in another.", "The remaining notes are on the crystal's structure and ground state.", "r²SCAN can give a metal moments that are too large, or that the real one lacks, and can choose the wrong order."], "caution": "Some of these results are doubtful; see the notes after them.", "values": {"highest_mode_slope_cm-1_per_GPa": 3.8, "highest_mode_gruneisen_parameter": 1.44, "least_gruneisen_parameter_of_modes_from_50_cm-1": 0.8, "modes": [{"frequency_cm-1": 94, "symmetry": "Eu", "allowed_in": "neither Raman nor infrared", "gruneisen_parameter": 1.2, "slope_cm-1_per_GPa": 0.5, "kinetic_energy_and_motion": "Nb 96%"}, {"frequency_cm-1": 134, "symmetry": "T1u", "allowed_in": "infrared", "gruneisen_parameter": 1.1, "slope_cm-1_per_GPa": 0.7, "kinetic_energy_and_motion": "Nb 87%"}, {"frequency_cm-1": 137, "symmetry": "Eg", "allowed_in": "Raman", "gruneisen_parameter": 0.8, "slope_cm-1_per_GPa": 0.5, "kinetic_energy_and_motion": "Nb 97%"}, {"frequency_cm-1": 147, "symmetry": "T2g", "allowed_in": "Raman", "gruneisen_parameter": 1.1, "slope_cm-1_per_GPa": 0.8, "kinetic_energy_and_motion": "Nb 98%"}, {"frequency_cm-1": 148, "symmetry": "T1g", "allowed_in": "neither Raman nor infrared", "gruneisen_parameter": 1.0, "slope_cm-1_per_GPa": 0.7, "kinetic_energy_and_motion": "Nb 90%"}, {"frequency_cm-1": 153, "symmetry": "T2u", "allowed_in": "neither Raman nor infrared", "gruneisen_parameter": 1.4, "slope_cm-1_per_GPa": 1.0, "kinetic_energy_and_motion": "Nb 87%"}, {"frequency_cm-1": 155, "symmetry": "T1u", "allowed_in": "infrared", "gruneisen_parameter": 1.7, "slope_cm-1_per_GPa": 1.2, "kinetic_energy_and_motion": "Fe 67%, Nb 32%"}, {"frequency_cm-1": 160, "symmetry": "T2u", "allowed_in": "neither Raman nor infrared", "gruneisen_parameter": 1.3, "slope_cm-1_per_GPa": 1.0, "kinetic_energy_and_motion": "Fe 93%"}, {"frequency_cm-1": 164, "symmetry": "Eu", "allowed_in": "neither Raman nor infrared", "gruneisen_parameter": 1.3, "slope_cm-1_per_GPa": 1.0, "kinetic_energy_and_motion": "Fe 99%"}, {"frequency_cm-1": 172, "symmetry": "T2g", "allowed_in": "Raman", "gruneisen_parameter": 0.95, "slope_cm-1_per_GPa": 0.8, "kinetic_energy_and_motion": "Fe 53%, Nb 47%"}, {"frequency_cm-1": 179, "symmetry": "A2u", "allowed_in": "neither Raman nor infrared", "gruneisen_parameter": 0.98, "slope_cm-1_per_GPa": 0.8, "kinetic_energy_and_motion": "Nb 96%"}, {"frequency_cm-1": 183, "symmetry": "T1u", "allowed_in": "infrared", "gruneisen_parameter": 0.94, "slope_cm-1_per_GPa": 0.8, "kinetic_energy_and_motion": "Fe 52%, Nb 44%"}, {"frequency_cm-1": 187, "symmetry": "T1g", "allowed_in": "neither Raman nor infrared", "gruneisen_parameter": 2.17, "slope_cm-1_per_GPa": 1.9, "kinetic_energy_and_motion": "Nb 94%"}, {"frequency_cm-1": 190, "symmetry": "A1g", "allowed_in": "Raman", "gruneisen_parameter": 1.25, "slope_cm-1_per_GPa": 1.1, "kinetic_energy_and_motion": "Nb 100%"}, {"frequency_cm-1": 215, "symmetry": "T1u", "allowed_in": "infrared", "gruneisen_parameter": 1.71, "slope_cm-1_per_GPa": 1.7, "kinetic_energy_and_motion": "Nb 62%, Fe 35%"}, {"frequency_cm-1": 215, "symmetry": "A2u", "allowed_in": "neither Raman nor infrared", "gruneisen_parameter": 1.42, "slope_cm-1_per_GPa": 1.4, "kinetic_energy_and_motion": "Fe 97%"}, {"frequency_cm-1": 221, "symmetry": "T1g", "allowed_in": "neither Raman nor infrared", "gruneisen_parameter": 1.66, "slope_cm-1_per_GPa": 1.7, "kinetic_energy_and_motion": "Fe 85%, Nb 15%"}, {"frequency_cm-1": 223, "symmetry": "T2u", "allowed_in": "neither Raman nor infrared", "gruneisen_parameter": 1.22, "slope_cm-1_per_GPa": 1.3, "kinetic_energy_and_motion": "Nb 90%"}, {"frequency_cm-1": 225, "symmetry": "T2g", "allowed_in": "Raman", "gruneisen_parameter": 1.74, "slope_cm-1_per_GPa": 1.8, "kinetic_energy_and_motion": "Fe 51%, Nb 49%"}, {"frequency_cm-1": 231, "symmetry": "Eg", "allowed_in": "Raman", "gruneisen_parameter": 1.69, "slope_cm-1_per_GPa": 1.8, "kinetic_energy_and_motion": "Fe 97%"}, {"frequency_cm-1": 247, "symmetry": "T1u", "allowed_in": "infrared", "gruneisen_parameter": 1.66, "slope_cm-1_per_GPa": 1.9, "kinetic_energy_and_motion": "Fe 98%"}, {"frequency_cm-1": 253, "symmetry": "T2g", "allowed_in": "Raman", "gruneisen_parameter": 1.49, "slope_cm-1_per_GPa": 1.8, "kinetic_energy_and_motion": "Fe 92%"}, {"frequency_cm-1": 271, "symmetry": "T2u", "allowed_in": "neither Raman nor infrared", "gruneisen_parameter": 1.75, "slope_cm-1_per_GPa": 2.2, "kinetic_energy_and_motion": "Fe 94%"}, {"frequency_cm-1": 274, "symmetry": "Eu", "allowed_in": "neither Raman nor infrared", "gruneisen_parameter": 2.0, "slope_cm-1_per_GPa": 2.5, "kinetic_energy_and_motion": "Fe 97%"}, {"frequency_cm-1": 276, "symmetry": "A1g", "allowed_in": "Raman", "gruneisen_parameter": 1.69, "slope_cm-1_per_GPa": 2.2, "kinetic_energy_and_motion": "Fe 100%"}, {"frequency_cm-1": 277, "symmetry": "T2g", "allowed_in": "Raman", "gruneisen_parameter": 1.66, "slope_cm-1_per_GPa": 2.1, "kinetic_energy_and_motion": "Nb 97%"}, {"frequency_cm-1": 303, "symmetry": "T1u", "allowed_in": "infrared", "gruneisen_parameter": 1.82, "slope_cm-1_per_GPa": 2.6, "kinetic_energy_and_motion": "Fe 100%"}, {"frequency_cm-1": 315, "symmetry": "A2u", "allowed_in": "neither Raman nor infrared", "gruneisen_parameter": 1.71, "slope_cm-1_per_GPa": 2.5, "kinetic_energy_and_motion": "Fe 100%"}, {"frequency_cm-1": 541, "symmetry": "T2u", "allowed_in": "neither Raman nor infrared", "gruneisen_parameter": 1.8, "slope_cm-1_per_GPa": 4.5, "kinetic_energy_and_motion": "N 90%; stretches Nb–N"}, {"frequency_cm-1": 542, "symmetry": "T1u", "allowed_in": "infrared", "gruneisen_parameter": 1.66, "slope_cm-1_per_GPa": 4.2, "kinetic_energy_and_motion": "N 89%; stretches Nb–N"}, {"frequency_cm-1": 562, "symmetry": "T1u", "allowed_in": "infrared", "gruneisen_parameter": 1.49, "slope_cm-1_per_GPa": 3.9, "kinetic_energy_and_motion": "N 98%; stretches Nb–N"}, {"frequency_cm-1": 567, "symmetry": "Eu", "allowed_in": "neither Raman nor infrared", "gruneisen_parameter": 1.56, "slope_cm-1_per_GPa": 4.1, "kinetic_energy_and_motion": "N 99%; stretches Nb–N"}, {"frequency_cm-1": 569, "symmetry": "A2u", "allowed_in": "neither Raman nor infrared", "gruneisen_parameter": 1.44, "slope_cm-1_per_GPa": 3.8, "kinetic_energy_and_motion": "N 99%; stretches Nb–N"}], "bulk_modulus_GPa": 216}, "structure": {"origin_choice": 2, "cell": {"a": 11.442}, "sites": [["Nb", "48f", 0.4348, 0.125, 0.125], ["Fe", "16c", 0, 0, 0], ["Fe", "32e", 0.2048, 0.2048, 0.2048], ["N", "16d", 0.5, 0.5, 0.5]], "relaxed_in": "r²SCAN", "starting_structure": "a calculated one from the Materials Project"}, "ground_state": {"method": "r²SCAN", "program": "dft", "energy_above_hull_meV_per_atom": 0, "magnetic_order": "ferromagnetic"}, "notes_on_the_results": {"notes": ["If it's really a metal, free electrons largely hide the infrared lines.", "A separate calculation of its harmonic spectrum, by frozen waves, found no imaginary mode at its own wavevectors."]}, "run_times": {"this_property": ["r²SCAN relaxation in a fixed cell, 3 runs (28 atoms, 6×6×6 k-mesh, spin-polarised, 3 steps): 41 to 48 s each on 16 vCPUs (AMD EPYC), summing to 2.2 min.", "r²SCAN finite-difference Γ-point phonons with their ground state, 3 runs (28 atoms, 6×6×6 k-mesh, spin-polarised): 16 to 31 min each on 16 vCPUs, summing to 67 min.", "Together these used 18 vCPU-hours."]}}